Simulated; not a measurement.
{"formula": "Sc6TeSe2S3", "space_group": "C2/m", "property": "optical response and colour of a metal", "method": {"name": "r²SCAN", "program": "dft", "known_error": "In our tests on 21 metals, its reflectance near 633 nm missed the measured one by 4 percentage points in the median, but by 19 to 28 in copper, TiN and AuAl₂, and in an earlier test by 38 in VN."}, "notes": ["The spectrum is that of independent particles, without local fields or spin–orbit coupling. The free electrons' damping isn't calculated, but taken as 0.1 eV. The transitions between bands are smeared by 0.1 eV, and their lifetimes, which would smooth peaks and dips, are left out.", "A reflectance is a flat surface's at normal incidence, and the colour is that of its mirror reflection in daylight. They and ε are means over polarisations. The film is free-standing and has that mean ε, and the sunlight is AM1.5G. The sphere is far smaller than the wavelength, and a value for a range is a mean over photon energy. The dip is the lowest clear local minimum from 390 to 750 nm, and its place is only rough.", "The lowest plasmon is taken as the first energy at which ε₁ rises through zero with an ε₂ under 2, or under 5 if that zero is sharp. The strongest peak of energy loss can lie far higher. Over 8 eV ε₁ often grazes zero, so the plasmon can be many eV wide, and another zero could have counted. Its energy hasn't been tested against measurement."], "structure": {"cell": {"a": 16.727, "b": 3.801, "c": 7.711, "beta": 104.11}, "sites": [["Sc", "4i", 0.1603, 0, 0.5981], ["Sc", "4i", 0.179, 0, 0.0668], ["Sc", "4i", 0.4934, 0, 0.2825], ["Te", "2a", 0, 0, 0], ["Se", "4i", 0.3324, 0, 0.667], ["S", "2c", 0, 0, 0.5], ["S", "4i", 0.3351, 0, 0.1704]], "relaxed_in": "r²SCAN", "starting_structure": "a calculated one from the Alexandria database"}, "values": {"unscreened_plasma_energy_of_free_electrons_eV": 3.05, "least_unscreened_plasma_energy_over_polarisations_eV": 1.77, "polarisation_of_plasmon_and_onset": "in the direction in which the crystal conducts best", "lowest_plasmon_eV": 18.71, "interband_onset_eV": null, "reflectance_percent": {"450 nm": 20, "550 nm": 43, "633 nm": 53, "650 nm": 54}, "permittivity_at_633_nm": {"ε1": -4.2, "ε2": 10}, "dip_in_reflectance": {"wavelength_nm": 420, "reflectance_percent": 17}, "interband_ε2": {"0.5 eV": 63, "0.75 eV": 22, "1 eV": 11, "1.25 eV": 9.7, "1.5 eV": 13, "2 eV": 9.2, "3 eV": 3.2, "5 eV": 7.4}, "plasmonic_quality_−ε1/ε2_at_633_nm": 0.42, "colour_CIELAB": {"L*": 71, "a*": 1, "b*": 31, "C*": 31}, "sunlight_absorbed_by_an_opaque_piece_percent": 48, "daylight_through_a_10_nm_film_percent": 53, "width_of_hyperbolic_range_eV": 0.75, "absorption_of_a_small_sphere_in_water_um2_per_um3": {"400 to 700 nm": 30, "700 to 1350 nm": 9.1}, "mean_interband_ε2_from_800_to_2500_nm": 19}, "ground_state": {"method": "r²SCAN", "program": "dft", "energy_above_hull_meV_per_atom": 60, "magnetic_order": "none"}, "notes_on_the_results": {"notes": ["The free electrons' plasma energy is 3.05 eV (3.5 at 47° from a, 3.5 along b and 1.8 at 33° from c). The plasmon is given for light polarised in the direction in which the crystal conducts best. That polarisation's ε₁ first rises through zero at 2.51 eV, but with an ε₂ of 3.4 that is too damped to count as a plasmon. With such a loss a zero counts only if its width is under a fifth of its energy, and this one's width is 1.31 eV. The lowest zero that is sharp, or has little loss, is the plasmon at 18.71 eV.", "Up to 8 eV, the mean ε₂ of the transitions between bands has local peaks of 16 at 1.7 eV and 7.7 at 5.3 eV. For light polarised in the direction in which the crystal conducts best, the ε₂ of the transitions between bands is already over 1 at 0.3 eV, the lowest energy that is looked at, so no onset is given. A clear window, in which it stays under 1 just above the plasmon, is looked for only where the plasmon lies under 5 eV.", "At 633 nm, by axis, ε is −6.2 + 18i at 26° from a, −3.4 + 6.1i along b and −3.0 + 6.3i at 40° from c. Depending on the polarisation, the reflectance runs from 49 to 59%, a contrast of 11 points by the unrounded values.", "Between 0.5 and 5 eV, a small sphere of it in water absorbs with its most prominent peak at 2.31 eV, where its cross-section for each volume is 41 μm² per μm³ and ε is −1.4 + 3.7i for the polarisation that absorbs most. The sphere's plasmon needs ε₁ near −3.5 and a small ε₂.", "From 0.65 eV to 1.40 eV the crystal is hyperbolic: ε₁ is negative for one polarisation and positive for another, and in both larger in size than ε₂. The loss matters least at 0.88 eV, where ε is −37 + 19i along b and 16 + 8.5i at 35° from c. Its lower end is set by the positive ε₁, and just beyond it ε is 8.3 + 8.6i at 35° from c. Its upper end is set by the positive ε₁, and just beyond it ε is 21 + 21i at 36° from c."]}, "run_times": {"this_property": ["r²SCAN single point with independent-particle optics (12 atoms, 288 k-points, 144-point k-mesh for the optics, 166 bands, k·p interpolation between the k-points): 60 s on 16 vCPUs (AMD EPYC)."]}}